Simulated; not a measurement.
{"formula": "Co4SnS8", "space_group": "F-43m", "property": "magnetic ground state among collinear orders", "method": {"name": "r²SCAN", "program": "dft", "known_error": "On insulators without a U in our tests, it told rightly whether a magnet has a net moment or is an antiferromagnet in 124 of 135, missed measured ordered moments by 0.4 μB on average, and gave an order to 9 of 22 that really have none. Its competing phases and elements may have used one too. Put on one zero, their energies agreed within 0.13 meV per atom in nine of ten, but about one magnetic run in fifty ended in another state."}, "notes": ["The values leave out spin–orbit coupling."], "values": {"magnetic_order": "none", "kind_of_order_is_decided_in_this_method": true, "net_moment_μB_per_formula_unit": 0.0}, "structure": {"cell": {"a": 9.742}, "sites": [["Co", "16e", 0.3808, 0.3808, 0.3808], ["Sn", "4a", 0, 0, 0], ["S", "16e", 0.1429, 0.1429, 0.1429], ["S", "16e", 0.6075, 0.6075, 0.6075]], "relaxed_in": "r²SCAN", "starting_structure": "a calculated one from the Alexandria database"}, "ground_state": {"method": "r²SCAN", "program": "dft", "energy_above_hull_meV_per_atom": 48}, "notes_on_the_results": {"notes": ["No lower state came from starting with parallel or opposed spins.", "At its size, the gap in r²SCAN is typically 20 to 40% too narrow, by our tests, and can be under half the real one."]}}